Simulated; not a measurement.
{"formula": "Zn3Al5", "space_group": "P4/mmm", "property": "surface energy and work function", "of": {"face": "(1 0 0)", "termination": "half a plane of Zn2Al2, with ZnAl3 at 1.41 Å beneath it as cut"}, "method": {"name": "r²SCAN on a slab", "program": "dft", "known_error": "In our r²SCAN tests, work functions were 0.2 eV too low on average and up to 0.7 (37 faces of 16 crystals), and five elements' mean surface energies within 21% of measurement; compounds' are untested."}, "notes": ["The surface stress is rough: in our test on one face of a metal, it went from 0.8 to 1.9 N/m with the mesh and the thickness.", "The cut leaves half of one plane on each side, and a face that ends in a whole plane can have very different values.", "The cut breaks 29.7 Al–Al (2.81 to 2.84 Å), 16.0 Zn–Zn (2.71 to 2.81 Å) and 9.2 Zn–Al (2.77 Å) bonds per nm², for the two new faces together.", "The slab is bare and stoichiometric. A learned potential (PET-OMat) chose its cut and starting positions, from which r²SCAN relaxed it. A reconstruction may have been missed, and no other thickness was tried."], "caution": "Some of these results are doubtful; see the notes after them.", "structure": {"cell": {"a": 2.812, "c": 15.545}, "sites": [["Zn", "1a", 0, 0, 0], ["Zn", "2h", 0.5, 0.5, 0.1183], ["Al", "1b", 0, 0, 0.5], ["Al", "2g", 0, 0, 0.242], ["Al", "2h", 0.5, 0.5, 0.3721]], "relaxed_in": "r²SCAN", "starting_structure": "a calculated one from the Alexandria database", "slab": {"atoms": 32, "thickness_A": 11.2, "surface_cell": {"a": 2.81, "b": 15.55, "gamma": 90.0}}}, "values": {"surface_energy_J_per_m2": 0.98, "work_function_eV": 4.17, "tensile_surface_stress_averaged_over_directions_N_per_m": 1.4, "outer_atoms_move_out_from_slab_middle_A": {"Zn": -0.3, "Al": -0.03}}, "ground_state": {"method": "r²SCAN", "program": "dft", "energy_above_hull_meV_per_atom": 17, "magnetic_order": "none"}, "notes_on_the_results": {"notes": ["The final run, on a finer mesh than the relaxation's, leaves forces of up to 0.10 eV/Å, so the moves are rough.", "Another cut of this face gives 0.97 J/m², as the mean of its two sides."]}, "run_times": {"this_property": ["The learned potential PET-OMat, first guess at the structure, which DFT may not use (8 atoms): 12 s on 4 vCPUs (AMD EPYC).", "The learned potential PET-OMat, screening and relaxations of candidate slabs, 3 runs (at most 112 atoms): from 30 s (1 face) to 2.9 min (15 faces) on 16 vCPUs (AMD EPYC), summing to 4.3 min.", "r²SCAN relaxation in a fixed cell, 4 runs (cell with vacuum): from 24 s (16 atoms, 91 k-points, 4 steps) to 59 s (40 atoms, 26 k-points, 4 steps) on 16 vCPUs (Intel Xeon), summing to 3.0 min.", "r²SCAN relaxation in a fixed cell, 2 runs (8 atoms, 169 k-points, cell with vacuum): 17 s (4 steps) and 19 s (5 steps) on 4 vCPUs (Intel Xeon).", "r²SCAN single point, 6 runs: from 30 s (16 atoms, 1,000 k-points) to 1.7 min (40 atoms, 60 k-points, cell with vacuum) on 16 vCPUs (Intel Xeon), summing to 5.9 min.", "r²SCAN single point, 4 runs (8 atoms): from 19 s (400 k-points, cell with vacuum) to 40 s (1,920 k-points) on 4 vCPUs (Intel Xeon), summing to 1.7 min.", "Together these used 3.7 vCPU-hours.", "These runs were for 6 cuts of its faces together."]}}